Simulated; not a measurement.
{"formula": "BaAu5Si2", "space_group": "Pnma", "property": "electric field gradients and quadrupole couplings", "method": {"name": "r²SCAN", "program": "dft", "known_error": "These runs use's own PAW data, which differ from the ground state's."}, "notes": ["The gradients are for atoms at rest. Vzz is the tensor's principal value of largest size. A coupling is the size of eQVzz/h, for the isotope's tabulated quadrupole moment Q (Stone, IAEA, INDC(NDS)-0833, 2021). A site's number counts its element's sites in the structure's order.", "Spin–orbit coupling is left out, which can move the gradients at and beside Au. In our tests it moved some heavy elements' by next to nothing, and Bi's in Bi₂Se₃ by over half."], "caution": "Some of these results are doubtful; see the notes after them.", "values": {"sites": {"Ba": {"Vzz_1e21_V_per_m2": -1.87, "asymmetry": 0.05, "isotope": "137Ba", "quadrupole_coupling_size_MHz": 10.7, "highest_NQR_line_MHz": 5.33}, "Au1": {"Vzz_1e21_V_per_m2": 21.3, "asymmetry": 0.91, "Vzz_axis": "along b", "isotope": "197Au", "quadrupole_coupling_size_MHz": 282, "highest_NQR_line_MHz": 159}, "Au2": {"Vzz_1e21_V_per_m2": -29.7, "asymmetry": 0.47, "Vzz_axis": "towards a neighbouring Si", "isotope": "197Au", "quadrupole_coupling_size_MHz": 392, "highest_NQR_line_MHz": 203}, "Au3": {"Vzz_1e21_V_per_m2": -30.2, "asymmetry": 0.48, "Vzz_axis": "towards a neighbouring Si", "isotope": "197Au", "quadrupole_coupling_size_MHz": 399, "highest_NQR_line_MHz": 207}, "Si1": {"Vzz_1e21_V_per_m2": 4.88, "asymmetry": 0.35}, "Si2": {"Vzz_1e21_V_per_m2": -2.49, "asymmetry": 0.49}}}, "structure": {"cell": {"a": 8.974, "b": 6.929, "c": 10.781}, "sites": [["Ba", "4c", 0.2076, 0.25, 0.1007], ["Au", "4c", 0.3395, 0.25, 0.6579], ["Au", "8d", 0.0808, 0.0451, 0.3898], ["Au", "8d", 0.1108, 0.0374, 0.8243], ["Si", "4c", 0.064, 0.25, 0.6276], ["Si", "4c", 0.3112, 0.25, 0.4345]], "relaxed_in": "r²SCAN", "starting_structure": "a calculated one from the Materials Cloud three-dimensional crystals database, as copied in the data set Massive Atomic Diversity"}, "ground_state": {"method": "r²SCAN", "program": "dft", "energy_above_hull_meV_per_atom": 0, "magnetic_order": "none"}, "notes_on_the_results": {"notes": ["By Löwdin's projections in the DFT code, Au1's d orbitals hold 9.63 electrons, and dxy + dx²−y² − (dxz + dyz)/2 − dz² is −0.12, with z along the axis of Vzz; Au2's d orbitals hold 9.65 electrons, and dxy + dx²−y² − (dxz + dyz)/2 − dz² is +0.13, with z along the axis of Vzz; Au3's d orbitals hold 9.67 electrons, and dxy + dx²−y² − (dxz + dyz)/2 − dz² is +0.11, with z along the axis of Vzz. These counts move charge from anions to cations, so they compare only between sites with like neighbours, and to about 0.03 electron. A positive imbalance makes Vzz more positive, but uneven p orbitals, which aren't counted, often outweigh it.", "The gradient at Au1, Au2 and Au3 is less sure than the known error says. Those of linear gold(I) were 11 to 38% too small, and those of square-planar gold(III) up to 1.9 mm/s off, most of all where the measured one is near zero.", "At Ba, Si1 and Si2, a coarser mesh of k-points may change the gradient by up to a quarter, or by 0.04 × 10²¹ V/m² where it is small.", "Where the asymmetry is near 1, Vzz's sign and axis say little."]}, "run_times": {"this_property": ["r²SCAN single point with electric field gradients (32 atoms, 160 k-points): 2.2 min on 4 vCPUs (Intel Xeon).", "r²SCAN single point with electric field gradients on a coarser k-mesh as a check (32 atoms, 72 k-points): 2.4 min on 4 vCPUs (Intel Xeon).", "r²SCAN single point (32 atoms, 144 k-points): 63 s on 16 vCPUs (AMD EPYC).", "Together these used 35 vCPU-minutes."]}}